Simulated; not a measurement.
{"formula": "InAsF6", "space_group": "R-3", "property": "point defect", "of": {"defect": "Mg on In's site"}, "method": {"name": "r²SCAN supercell at one k-point, searched from several starting structures in PBEsol, corrected for its size, and set against HSE06's band edges", "program": "VASP 6.6.1, with our DFT code for the band edges and the permittivity, and pydefect 0.10.1 for the correction", "known_error": "Twenty-four acceptors' levels were 0.26 eV from measured ones on average, and mostly too deep; formation energies were 0.5 eV off for Schottky and Frenkel pairs, nearly all in halides, and a like calculation of neutral oxygen vacancies was 0.8 eV off."}, "notes": ["Charges from +3 to −1 were calculated, in a supercell of 64 atoms whose images lie 10.0 Å apart. There, at one mean-value k-point, away from Γ, VASP relaxed 14 defect structures with PBEsol, and then, with r²SCAN, the best at each charge that the defect held. A relaxation stops, often at its first step in the second functional, once it is predicted to gain under 4 meV more in the first or 8 meV in the second, and that gain is counted. One that runs out of steps may have up to 50 meV left. The size correction (after Kumagai and Oba) uses a static permittivity of 14 to 29 by axis.", "The remaining notes are on the crystal's structure and ground state.", "The gap of a halide in r²SCAN is typically 25 to 35% too narrow, by our tests."], "caution": "Some of these results are doubtful; see the notes after them.", "values": {"stable_charges": null, "transition_levels": null, "formation_energy_with_fermi_level_at_valence_band_top_eV": null, "formation_energy_with_fermi_level_in_mid_gap_eV": null}, "structure": {"cell": {"a": 7.447, "c": 7.561}, "sites": [["In", "3a", 0, 0, 0], ["As", "3b", 0, 0, 0.5], ["F", "18f", 0.0593, 0.2128, 0.6344]], "relaxed_in": "r²SCAN", "starting_structure": "a calculated one from the Materials Project"}, "ground_state": {"method": "r²SCAN", "program": "our DFT code", "energy_above_hull_meV_per_atom": 279, "magnetic_order": "none"}, "notes_on_the_results": {"notes": ["The band edges are HSE06's, by our DFT code, 4.8 eV apart. Aligned by the mean electrostatic potential, HSE06's valence-band top lies 0.35 eV below r²SCAN's, and its conduction-band bottom 0.50 eV above r²SCAN's, whose gap is 3.94 eV with the supercell's settings. Unless it is said below, a deep level stays put while those edges move, so its depth changes by that edge's shift.", "The defect's levels aren't settled, since at a charge of +3, +2, +1 and 0 the whole cell rearranged. Started from the same rearrangement, the perfect supercell gains nothing that matters in PBEsol, so the rearrangement is the defect's own, and reaches too far for this cell.", "The study goes on without counting those runs of the defect, so none of the numbers below is settled. That leaves no calculated state at a charge of +3 and +2, though one there may be stable. It may lie far lower, so any formation energy below may be far too high, and any charge beyond those that were calculated is a guess. As the Fermi level rises through the gap, the defect's charge goes from +1 to −1. (+1/−1) lies 1.93 eV above the valence-band top and 2.84 eV below the conduction-band bottom. It takes more than one electron at once (negative U), and there the charge 0 lies 0.76 eV higher. A missing state could only deepen the acceptor level.", "At a charge of −1, it has 5 F at 1.84 to 2.14 Å, where In had 12 F at 2.96 to 3.11 Å (of which 8 F are now 3.45 to 4.75 Å away), and lies 2.0 Å off the site, and 2 F atoms have moved 0.8 to 1.0 Å off their sites. At a charge of +1, it has 5 F at 1.90 to 2.02 Å, where In had 12 F at 2.96 to 3.11 Å (of which 8 F are now 3.45 to 4.72 Å away), and lies 2.0 Å off the site.", "Formation energy, not settled: −0.55 eV with the Fermi level in mid-gap (−2.03 eV at the valence-band top and −2.94 eV at the conduction-band bottom), under the conditions of growth that favour the defect most, with chemical potentials, counted from the elements at 0 K, of −6.91 eV for Mg and −4.32 eV for In, in equilibrium with solid AsF₃ from the Materials Project, solid InF₃ from the Materials Project, solid MgF₂ from the Materials Project and solid Mg(AsF₆)₂ (structure by analogy). Where the energy is below zero, the defect would form until it had moved the Fermi level. These energies put the crystal 279 meV per atom above its competing phases of other formulas, so it is taken as level with them, which narrows the chemical potentials' range or fixes them.", "At a charge of +3, +2, +1, 0 and −1 at least one starting structure didn't settle, or rearranged the whole cell, and is left out. Not every starting structure settled in the search for a distortion that traps a hole at a charge of −1, so a lower state at a charge of 0 may have been missed.", "These further numbers aren't settled. States at a charge of +3, +2, +1 and 0 aren't counted, since the whole cell rearranged. If they are counted, then by r²SCAN's own states, at +3, +2, +1, 0 and −1, (+3/+1) lies 1.46 eV above the valence-band top, (+1/−1) lies 2.08 eV above the valence-band top, the uncounted state at a charge of +2 misses being stable by 0.78 eV and the uncounted state at a charge of 0 misses being stable by 0.53 eV.", "At a charge of −1 and +1 it has moved so far that it is really an interstitial beside a vacancy. This Mg has no valence electron left to give once the defect's charge is −1, so at +1 the further holes are on the host's atoms. Only the nearest neighbours are listed, so longer bonds may be left out."]}, "run_times": {"this_property": ["Our DFT code, r²SCAN single point, 2 runs (8 atoms): 5 s (81 k-points) and 8 s (320 k-points) on 4 vCPUs (AMD EPYC).", "Our DFT code, HSE06 single point with band energies (8 atoms, 54 k-points, bands at 2 k-points): 19 s on 16 vCPUs (AMD EPYC).", "Our DFT code, r²SCAN single point with band energies (8 atoms, 160 k-points, bands at 4 k-points): 5 s on 4 vCPUs (AMD EPYC).", "Our DFT code, r²SCAN DFPT Γ-point phonons, permittivity and Born charges with their ground state (8 atoms, 81 k-points, further k-points of its own for the field's response): 23 s on 16 vCPUs (AMD EPYC).", "pydefect, finite-size charge corrections, 19 runs: 2 to 3 s each on 4 vCPUs (AMD EPYC), summing to 43 s.", "Its runs, timed or not, include those on the perfect crystal, and any on an element, but not those behind its hull of competing phases."]}}